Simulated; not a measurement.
{"formula": "LuCuW2O8", "space_group": "P2/c", "property": "elastic stiffness", "method": {"name": "r²SCAN, from the stresses under strains of about 1% with the atoms relaxed, at 0 K", "program": "dft", "known_error": "In our tests of r²SCAN on semiconductors and insulators without moments, the bulk modulus was typically 6% from the measured one (167 crystals), and the shear modulus 4%, mostly too high (57)."}, "notes": ["The constants are the independent ones, in Voigt's notation, with x along a and y in the plane of a and b.", "The first three moduli are a polycrystal's, as Hill's means of Reuss's and Voigt's bounds, and they give the sound speeds and the Debye temperature. The hydrostatic bulk modulus is a single crystal's, in the limit of zero pressure. The minimum conductivity is Cahill's estimate of what vibrations alone would carry in the same solid fully disordered, at high temperature, and isn't the crystal's.", "An elastically stable crystal can still have unstable vibrations.", "The values leave out spin–orbit coupling.", "The remaining notes are on the crystal's structure and ground state.", "r²SCAN binds monovalent Cu in oxides too weakly against divalent Cu and the metal, by about 0.1 eV for each Cu atom in our test against measurement. So it makes Cu₂O unstable against CuO and Cu, though the real one is stable.", "r²SCAN puts Cu's and Ag's filled d levels too high, so such a compound's gap is typically 0.8 to 1.5 eV too narrow, and can close."], "values": {"bulk_modulus_GPa": 120, "shear_modulus_GPa": 46.0, "young_modulus_GPa": 122, "poisson_ratio": 0.33, "elastically_stable": true, "elastic_constants_GPa": {"C11": 248, "C12": 81.7, "C13": 112, "C22": 138, "C23": 82.0, "C33": 207, "C44": 35.0, "C55": 48.7, "C66": 58.6, "C15": -12.0, "C25": 21.5, "C35": -7.0, "C46": 12.2}, "density_g_per_cm3": 8.51, "hydrostatic_bulk_modulus_GPa": 114, "bulk_modulus_bounds_GPa": [114, 127], "shear_modulus_bounds_GPa": [42.3, 49.6], "universal_anisotropy_index": 0.98, "bulk_over_shear_modulus": 2.62, "young_moduli_along_x_y_z_GPa": [168, 83.9, 135], "linear_compressibilities_along_x_y_z_per_TPa": [1.22, 5.76, 1.82], "longitudinal_sound_speed_km_per_s": 4.62, "transverse_sound_speed_km_per_s": 2.32, "mean_sound_speed_km_per_s": 2.61, "debye_temperature_K": 340, "minimum_lattice_thermal_conductivity_W_per_m_K": 0.99}, "structure": {"cell": {"a": 4.976, "b": 5.868, "c": 10.822, "beta": 114.97}, "sites": [["Lu", "2e", 0, 0.1796, 0.25], ["Cu", "2f", 0.5, 0.7891, 0.25], ["W", "4g", 0.2358, 0.3228, 0.986], ["O", "4g", 0.1569, 0.4081, 0.6125], ["O", "4g", 0.2179, 0.135, 0.1132], ["O", "4g", 0.2714, 0.1303, 0.8645], ["O", "4g", 0.3413, 0.3891, 0.4031]], "relaxed_in": "r²SCAN", "starting_structure": "a measured one from the Crystallography Open Database"}, "ground_state": {"method": "r²SCAN", "program": "dft", "energy_above_hull_meV_per_atom": 5, "magnetic_order": "none"}, "run_times": {"this_property": ["r²SCAN relaxation in a fixed cell for the elastic constants, 9 runs (24 atoms, 72 k-points): from 11 s (1 step) to 46 s (5 steps) on 16 vCPUs, summing to 4.6 min."]}}